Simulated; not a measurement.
{"material": "amorphous SiO₂/largely crystalline HfO₂ with an oxide layer of 75% Na and 25% Ta", "family": "dipole layers between amorphous silica and largely crystalline hafnia", "design": {"dopant": "Na", "codopant": "Ta", "share": 25}, "added_cations_1e14_per_cm2": {"Na": 5.44, "Ta": 1.81}, "method": "Learned potentials made this structure. NEP89 quenched the two films, and PET-MAD relaxed them, and then, with every mass set to 25 u, melted the middle of the stack at 5000 K, held it at 3200 K for 4.5 ps, cooled it to 1400 K in 9 ps and then to 100 K, and relaxed it. r²SCAN at 500 eV (PAW, Γ point, dipole correction) then relaxed it for up to 12 steps, towards 0.12 eV/Å. Atoms tagged 0 stayed where the potentials put them, and those tagged 2 moved as one body. The undoped stacks' and crystalline oxides' values were calculated beforehand in the DFT code, with the same PAW files. A threshold shift is the vacuum step of a blank, which is the same stack with a layer of HfO₂, less this stack's.", "check_against_measurements": "This method missed its check: for six elements, differences between mean shifts were 0.32 V off, where 0.25 was allowed and predicting no change gives 0.44. That supports a large change's direction, and not its size. The other quantities are unchecked. No measured shift was compared for Na.", "limits": "There is no silicon channel, gate metal or fixed charge, and the layer was put at the interface by hand. The potentials have no explicit long-range electrostatics. PET-MAD's energies favour large dipoles more than r²SCAN's do, so it probably exaggerates differences between layers. The slab's free faces can set its gap. The melt's height is fixed by an assumed volume for each oxide, which the added thickness mostly repeats.", "note": "This is one small glass. Its step scatters from glass to glass by 0.6 to 1.2 V, depending on the layer, so only the mean of many is a prediction. A state's shares are as the DFT code divides it among the atoms, and another division would give other shares.", "zero_of_the_shifts": "The blank only adds HfO₂ to HfO₂, which should shift nothing, yet its vacuum step lies 0.26 ± 0.05 V from that of the stack with no layer, for an unknown cause. So the zero of these shifts is unsure by about that much, and those from the blank were mostly more negative than the measured ones.", "threshold_shift_of_all_cells_V": {"mean": -1.334, "standard_error": 0.088, "cells": 127, "mean_from_the_stack_with_no_layer": -1.066}, "r2SCAN": {"vacuum_step_hafnia_less_silica_eV": -0.686, "slab_gap_eV": 3.402, "highest_filled_state_shares": {"O": 0.94, "Si": 0.04, "Hf": 0.0, "Na": 0.02, "Ta": 0.0}, "lowest_empty_state_shares": {"O": 0.36, "Si": 0.0, "Hf": 0.14, "Na": 0.01, "Ta": 0.49}, "threshold_shift_V": -0.591, "largest_force_left_eV_per_angstrom": 0.086, "dopants": {"Na": {"effective_coordination_number": 3.95, "oxygen_bond_angstrom": 2.338, "share_of_its_oxygens_on_Si": 0.76, "share_of_its_oxygens_on_Hf": 0.52}, "Ta": {"effective_coordination_number": 5.36, "oxygen_bond_angstrom": 1.951, "share_of_its_oxygens_on_Si": 0.09, "share_of_its_oxygens_on_Hf": 0.91}}, "Si_O_Si_bridges": 41, "oxygens_on_one_Si": 14, "O_O_bonds": 0}, "structure_from_the_learned_potentials": {"cell_angstrom": [10.5, 10.5, 28.0], "elements": "O O O O O O Si O Si Si Si O O O O O Si Si Si O O O O O O Si Si Si O O O Si O O O O Si O O O O Si O O O O Si Si O O Si Si O O Si O O O O O Si Si Si Si O O O Si O O O Si O O Hf O O Hf Hf Hf O O O Hf O O O O Hf O O O Hf O O Hf O O O O Hf O Hf O O Hf O O O O O O Hf Hf Hf O Hf Hf O O O Hf Hf O Hf O O O Hf O Hf O O O O O O O O Hf Hf O O Hf Na Na Na O Ta O O O O Na Na O O Na Ta O", "tags": "0100011001001011101011011001110111101000011011110111000011000001101010102222111211211221221221212221112212222111221111111222111212112121212222111111111111111111", "positions_angstrom": [[2.609, 7.785, 8.101], [8.015, 6.527, 12.298], [5.663, 5.964, 8.318], [4.306, 8.141, 6.153], [8.296, 1.01, 5.989], [9.305, 8.335, 10.878], [9.456, 0.928, 12.312], [8.242, 5.737, 7.313], [5.286, 4.387, 8.252], [0.267, 3.695, 12.041], [10.488, 8.053, 6.267], [6.395, 3.799, 7.242], [3.959, 1.556, 8.828], [2.153, 3.563, 5.533], [5.123, 3.741, 9.726], [0.956, 9.67, 9.591], [3.801, 2.762, 9.931], [8.825, 5.439, 5.826], [1.233, 8.129, 8.999], [3.838, 4.085, 7.59], [5.805, 0.6, 10.382], [2.183, 8.704, 13.083], [0.274, 1.742, 5.823], [10.009, 10.04, 12.926], [5.511, 0.934, 13.078], [6.728, 1.001, 6.32], [0.624, 3.317, 6.067], [4.803, 0.716, 11.668], [7.638, 6.823, 9.625], [9.425, 0.698, 10.655], [6.477, 1.127, 7.948], [5.277, 0.604, 8.866], [8.045, 1.335, 13.104], [6.653, 8.511, 11.466], [3.889, 2.07, 11.393], [6.797, 8.0, 7.337], [0.995, 3.322, 9.204], [1.538, 8.068, 5.749], [9.853, 0.628, 8.017], [2.889, 5.972, 6.078], [6.051, 10.086, 5.896], [3.686, 8.531, 12.517], [1.08, 1.725, 9.422], [4.785, 4.361, 5.173], [6.172, 2.88, 14.664], [2.518, 3.724, 9.69], [5.641, 4.187, 15.528], [0.016, 0.515, 9.47], [9.567, 6.902, 5.529], [0.053, 3.923, 10.368], [6.697, 1.437, 14.076], [7.882, 7.636, 11.043], [9.976, 4.324, 5.497], [4.895, 9.647, 8.217], [7.15, 6.618, 8.13], [6.222, 2.207, 5.336], [0.172, 7.309, 19.184], [1.328, 7.35, 10.378], [7.487, 4.775, 5.064], [0.604, 3.731, 7.621], [3.409, 4.463, 6.056], [5.507, 8.925, 6.899], [6.265, 3.812, 5.622], [9.218, 5.954, 13.251], [3.903, 9.887, 11.592], [0.049, 7.833, 7.918], [9.518, 4.474, 12.719], [2.859, 7.511, 6.517], [1.681, 4.144, 12.55], [9.984, 9.557, 5.918], [0.012, 2.131, 12.469], [9.77, 0.587, 6.41], [8.912, 3.493, 20.922], [1.919, 8.744, 20.929], [7.162, 10.157, 21.408], [3.662, 1.098, 22.936], [0.146, 2.183, 19.102], [1.926, 8.498, 18.794], [0.103, 0.711, 17.742], [5.414, 2.245, 22.51], [10.48, 6.967, 13.1], [7.078, 7.325, 18.346], [3.668, 8.789, 22.888], [7.611, 6.244, 16.3], [8.931, 1.906, 17.205], [1.915, 6.022, 21.12], [7.165, 6.348, 22.932], [8.86, 5.966, 14.808], [7.164, 4.907, 21.406], [1.915, 3.494, 20.925], [6.843, 0.367, 15.3], [5.417, 3.491, 20.923], [3.663, 10.157, 21.411], [3.606, 9.877, 19.214], [8.914, 8.742, 20.926], [3.375, 5.825, 17.246], [0.166, 6.348, 22.934], [5.413, 0.77, 21.122], [7.164, 1.099, 22.932], [7.183, 2.043, 19.001], [0.462, 8.444, 11.966], [9.07, 4.822, 17.325], [8.913, 2.245, 22.507], [3.665, 3.54, 22.882], [0.151, 4.701, 19.305], [1.916, 7.493, 22.512], [1.914, 0.772, 21.121], [0.164, 1.1, 22.934], [3.666, 6.346, 22.932], [1.705, 9.825, 17.327], [5.556, 9.672, 17.406], [3.743, 4.684, 18.933], [0.164, 10.159, 21.41], [3.664, 4.907, 21.406], [8.857, 8.498, 18.738], [8.95, 9.922, 17.336], [5.525, 3.265, 18.754], [1.934, 3.216, 18.768], [7.2, 9.817, 19.27], [9.359, 7.273, 17.099], [1.628, 4.649, 17.261], [5.415, 7.494, 22.508], [1.914, 2.245, 22.51], [0.163, 8.79, 22.885], [5.479, 8.374, 18.904], [3.649, 2.177, 19.044], [6.937, 8.053, 15.582], [8.914, 0.769, 21.12], [3.609, 0.644, 17.545], [5.412, 8.742, 20.923], [7.211, 0.667, 17.47], [3.835, 10.288, 15.694], [5.415, 6.019, 21.117], [0.131, 9.88, 19.305], [7.162, 8.79, 22.882], [1.873, 1.812, 17.222], [7.164, 3.541, 22.884], [3.723, 7.329, 18.756], [0.161, 3.541, 22.881], [0.164, 4.909, 21.407], [8.915, 7.494, 22.511], [8.915, 6.021, 21.12], [4.308, 7.399, 16.204], [8.802, 3.354, 18.774], [2.655, 3.21, 14.25], [5.82, 6.585, 12.921], [1.874, 8.73, 15.315], [4.03, 4.388, 15.792], [5.193, 8.896, 15.544], [6.261, 4.362, 17.053], [7.164, 4.525, 19.38], [3.964, 7.182, 11.749], [6.265, 5.506, 14.864], [4.979, 8.034, 9.995], [2.52, 5.648, 11.228], [1.697, 7.074, 17.157], [5.369, 1.75, 17.292], [7.88, 9.1, 13.664], [0.12, 5.946, 17.786], [4.813, 8.636, 13.716]]}, "structure_after_r2SCAN": {"cell_angstrom": [10.5, 10.5, 28.0], "elements": "O O O O O O Si O Si Si Si O O O O O Si Si Si O O O O O O Si Si Si O O O Si O O O O Si O O O O Si O O O O Si Si O O Si Si O O Si O O O O O Si Si Si Si O O O Si O O O Si O O Hf O O Hf Hf Hf O O O Hf O O O O Hf O O O Hf O O Hf O O O O Hf O Hf O O Hf O O O O O O Hf Hf Hf O Hf Hf O O O Hf Hf O Hf O O O Hf O Hf O O O O O O O O Hf Hf O O Hf Na Na Na O Ta O O O O Na Na O O Na Ta O", "tags": "0100011001001011101011011001110111101000011011110111000011000001101010102222111211211221221221212221112212222111221111111222111212112121212222111111111111111111", "positions_angstrom": [[2.609, 7.785, 8.101], [7.981, 6.551, 12.283], [5.663, 5.964, 8.318], [4.306, 8.141, 6.153], [8.296, 1.01, 5.989], [9.316, 8.322, 10.85], [9.498, 0.842, 12.286], [8.242, 5.737, 7.313], [5.286, 4.387, 8.252], [0.22, 3.638, 12.006], [10.488, 8.053, 6.267], [6.395, 3.799, 7.242], [3.963, 1.555, 8.785], [2.153, 3.563, 5.533], [5.13, 3.716, 9.718], [1.001, 9.637, 9.57], [3.81, 2.734, 9.918], [8.825, 5.439, 5.826], [1.241, 8.098, 8.989], [3.838, 4.085, 7.59], [5.803, 0.579, 10.359], [2.234, 8.496, 12.971], [0.274, 1.742, 5.823], [10.096, 9.976, 12.914], [5.497, 0.778, 13.024], [6.728, 1.001, 6.32], [0.624, 3.317, 6.067], [4.773, 0.63, 11.622], [7.634, 6.811, 9.624], [9.496, 0.653, 10.636], [6.477, 1.127, 7.948], [5.274, 0.603, 8.851], [8.059, 1.188, 13.02], [6.672, 8.567, 11.405], [3.87, 1.993, 11.358], [6.797, 8.0, 7.337], [1.019, 3.274, 9.18], [1.538, 8.068, 5.749], [9.853, 0.628, 8.017], [2.889, 5.972, 6.078], [6.051, 10.086, 5.896], [3.725, 8.388, 12.359], [1.147, 1.677, 9.366], [4.785, 4.361, 5.173], [6.244, 2.675, 14.593], [2.526, 3.7, 9.692], [5.618, 3.981, 15.358], [0.069, 0.481, 9.441], [9.567, 6.902, 5.529], [0.048, 3.824, 10.334], [6.715, 1.239, 13.984], [7.881, 7.655, 11.023], [9.976, 4.324, 5.497], [4.895, 9.647, 8.217], [7.15, 6.618, 8.13], [6.222, 2.207, 5.336], [0.211, 6.967, 19.024], [1.294, 7.272, 10.341], [7.487, 4.775, 5.064], [0.604, 3.731, 7.621], [3.409, 4.463, 6.056], [5.507, 8.925, 6.899], [6.265, 3.812, 5.622], [9.174, 5.864, 13.169], [3.881, 9.797, 11.5], [0.049, 7.833, 7.918], [9.402, 4.407, 12.543], [2.859, 7.511, 6.517], [1.586, 4.141, 12.585], [9.984, 9.557, 5.918], [0.007, 2.083, 12.494], [9.77, 0.587, 6.41], [8.945, 3.144, 20.738], [1.952, 8.395, 20.744], [7.195, 9.809, 21.223], [3.695, 0.749, 22.752], [0.195, 1.838, 18.923], [1.963, 8.175, 18.617], [0.145, 0.403, 17.553], [5.447, 1.896, 22.326], [10.449, 6.872, 13.047], [7.079, 7.013, 18.16], [3.701, 8.44, 22.703], [7.586, 5.99, 16.197], [8.968, 1.612, 17.033], [1.948, 5.673, 20.935], [7.198, 6.0, 22.747], [8.868, 5.754, 14.724], [7.197, 4.559, 21.221], [1.948, 3.145, 20.74], [6.89, 0.128, 15.162], [5.45, 3.142, 20.739], [3.696, 9.808, 21.226], [3.646, 9.538, 19.041], [8.947, 8.393, 20.741], [3.399, 5.526, 17.073], [0.198, 5.999, 22.749], [5.446, 0.422, 20.937], [7.197, 0.75, 22.747], [7.212, 1.731, 18.82], [0.471, 8.349, 11.936], [9.071, 4.53, 17.168], [8.946, 1.896, 22.322], [3.698, 3.191, 22.697], [0.187, 4.358, 19.11], [1.949, 7.144, 22.327], [1.948, 0.423, 20.936], [0.196, 0.751, 22.75], [3.699, 5.998, 22.748], [1.763, 9.523, 17.169], [5.556, 9.404, 17.245], [3.734, 4.348, 18.753], [0.197, 9.81, 21.225], [3.698, 4.559, 21.221], [8.9, 8.205, 18.564], [8.981, 9.626, 17.156], [5.548, 2.966, 18.577], [1.97, 2.896, 18.576], [7.232, 9.492, 19.088], [9.377, 6.986, 16.958], [1.645, 4.339, 17.052], [5.448, 7.145, 22.323], [1.947, 1.896, 22.325], [0.196, 8.441, 22.7], [5.492, 8.073, 18.726], [3.665, 1.841, 18.867], [6.961, 7.817, 15.468], [8.947, 0.42, 20.935], [3.653, 0.341, 17.37], [5.446, 8.393, 20.738], [7.244, 0.367, 17.311], [3.868, 10.019, 15.514], [5.448, 5.671, 20.932], [0.156, 9.539, 19.106], [7.195, 8.442, 22.697], [1.907, 1.525, 17.003], [7.197, 3.193, 22.699], [3.757, 6.997, 18.583], [0.194, 3.192, 22.696], [0.197, 4.56, 21.222], [8.948, 7.145, 22.326], [8.948, 5.672, 20.935], [4.303, 7.132, 16.033], [8.839, 3.033, 18.593], [2.195, 3.169, 14.503], [5.794, 6.367, 12.778], [1.968, 8.412, 15.197], [4.004, 4.152, 15.569], [5.21, 8.619, 15.384], [6.155, 4.188, 16.912], [7.201, 4.198, 19.189], [4.009, 7.081, 11.524], [6.272, 5.29, 14.705], [5.081, 8.012, 9.898], [2.491, 5.572, 11.208], [1.721, 6.771, 16.988], [5.402, 1.482, 17.119], [8.008, 8.958, 13.723], [0.138, 5.636, 17.616], [4.849, 8.411, 13.554]]}, "run_times": ["melt and quench of 2 cells with the learned potential PET-MAD, 64 runs (160 atoms): 1,994 to 6,026 s each on 4 vCPUs (AMD EPYC, Intel Xeon).", "r²SCAN relaxation, 127 runs (160 atoms): 106 to 1,113 s each on 16 vCPUs (AMD EPYC, Intel Xeon).", "HSE06 single point, 4 runs (160 atoms): 590 to 739 s each on 16 vCPUs (AMD EPYC, Intel Xeon)."]}